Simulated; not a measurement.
{"formula": "YNbPt2Sn2", "space_group": "Pmn2_1", "property": "spin–orbit splittings at the band edges", "method": {"name": "r²SCAN with spin–orbit coupling", "program": "dft", "known_error": "In our tests on 11 semiconductors with no atom heavier than tellurium, r²SCAN's split-off energies were typically 5% under the measured ones (in Carrier and Wei, arXiv:cond-mat/0403409), while its gaps are usually too narrow, and its spin splittings have had only one test against measurement (Sakano et al., arXiv:1205.3005)."}, "notes": ["The bands, and so the gap, were made self-consistent with spin–orbit coupling, with no atom moved.", "Coordinates of k are in the reciprocal axes of the conventional cell.", "The remaining notes are on the crystal's structure and ground state.", "In an intermetallic compound, boride, carbide or silicide of a transition metal, the gap in r²SCAN can be too wide as well as too narrow."], "values": {"r²SCAN_gap_without_the_coupling_eV": 0.68, "r²SCAN_gap_with_the_coupling_eV": 0.64, "valence_top_at": "Γ", "conduction_bottom_at": "near k = (0.48, 0, 0)", "valence_spin_splitting_meV": 0, "valence_spin_splitting_coefficient_α_eV_Å": 0.07, "conduction_spin_splitting_meV": 6}, "structure": {"cell": {"a": 4.521, "b": 9.077, "c": 6.426}, "sites": [["Y", "2a", 0, 0.1232, 0], ["Nb", "2a", 0, 0.6225, 0.0083], ["Pt", "2a", 0, 0.3892, 0.2689], ["Pt", "2a", 0, 0.8545, 0.2358], ["Sn", "2a", 0, 0.1292, 0.4931], ["Sn", "2a", 0, 0.6243, 0.5191]], "relaxed_in": "r²SCAN", "starting_structure": "a calculated one from the Open Quantum Materials Database"}, "ground_state": {"method": "r²SCAN", "program": "dft", "energy_above_hull_meV_per_atom": 0, "magnetic_order": "none"}, "notes_on_the_results": {"notes": ["Without the coupling, neither edge is a threefold level that lies clear of the other bands, so no split-off energy is given.", "Spins at the valence edge: the band's two branches lie within 1 meV of each other. Near Γ they part by 2αk, with a linear coefficient α of 0.07 eV Å along [0 1 0] and next to nothing across it. The spins keep mostly to one axis, along [1 0 0]. Their component along it makes up 98% of their squared length, with each direction of k weighted by its splitting squared. Rashba's pattern makes up 36% of the spins' squared length, with the same weights.", "Spins at the conduction edge: the band's two branches lie 6.4 meV apart. The edge lies 0.029 Å⁻¹ from the zone-boundary point k = (0.5, 0, 0), where time reversal makes them meet, and 5.5 meV lower than the band there. At that point the level is fourfold, or nearly, so no one linear coefficient describes it. In the directions that were tried, a step of 0.004 Å⁻¹ parts the two levels nearest the gap as an α of up to 0.38 eV Å would, which doesn't count."]}, "run_times": {"this_property": ["r²SCAN+SOC single point with band energies (12 atoms, 60 k-points, with a search for the band edges over many further k-points): 78 s on 16 vCPUs (AMD EPYC)."]}}